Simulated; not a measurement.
{"molecule": "OsBr4", "what": "How osmium tetrabromide ionises, takes up an electron and breaks into ions, in the gas", "formula": "Br4Os", "about": "Each species is calculated as one molecule in vacuum, in its lowest form found. Molecules are chosen to fill series, and some have never been made.", "series": ["The ions of MBr4, in the gas", "The ions of OsX4, in the gas", "The ions of OsBrₙ, in the gas", "Ions by the loss of Br from MBr4, in the gas", "Ions by the loss of X from OsX4, in the gas", "Ions by the loss of Br from OsBrₙ, in the gas"], "method": {"program": "PySCF 2.15.1, with density fitting. Our own code converges most of its orbitals, by direct minimisation, moves the atoms, and does some of its sums in a faster order.", "structures": "Relaxed in ωB97X-D3(BJ) and def2-TZVP (def2-SVP on C and H past 12 atoms), with core potentials beyond Kr, and with diffuse s and p functions for an anion. Differences of its forces gave the harmonic vibrations. Hirshfeld's charges and spins rest on spherical, spin-restricted Hartree–Fock atoms in their ground configurations, with fractional fillings.", "search": "A neutral's shapes, conformers and spins were searched with the learned potential OrbMol-v2, and then with DFT. Each ion was relaxed in its likely spins, first in def2-SVP, from the neutral's structure, from forms that the potential proposed and, with up to 8 atoms, from stretched and bent ones. It's the lowest form that any start reached, even if its bonds changed. Other isomers weren't searched for, and may lie lower.", "energies": "Differences of single points on those structures, with all electrons and scalar relativity (X2C), in x2c-TZVPPall with diffuse s, p and d functions (on H, x2c-TZVPall with a diffuse s). Each electronic state is the lowest found in ωB97X-D3(BJ), and the other methods start from it. Open shells are unrestricted, and so is a singlet where that was found to lower it. The main method is ωB97M-V, whose VV10 term is added after convergence, and B2GP-PLYP is a double hybrid. Each species has the spin that is lowest in ωB97M-V, unless all three other functionals put another lower. PBE0, and r²SCAN more so, tend to spread a hole or an extra electron too widely, which makes such ions too stable. An anion counts only if it holds its electron, in ωB97M-V and at its own structure, since the energy of one that doesn't depends on the basis.", "CCSD(T)": "On BHandHLYP's determinant of the same state, in x2c-QZVPPall with diffuse s to f functions (on H, x2c-TZVPPall with diffuse s and p). The empty orbitals are cut to the natural ones with fillings over about 10⁻⁴, and MP2 adds the rest. The valence is correlated, with the outer core of groups 1 to 12 and the filled d shell of groups 13 and 14. It isn't extrapolated to a complete basis.", "shared_terms": "Every method's value includes the same spin–orbit shift, from two-component X2C with Boettger's screening, in a split-valence basis, with 30% exact and 70% non-collinear Slater exchange, whose spin part is scaled where a transition metal's spin would otherwise change. In tests that scaling itself lowered a state by up to 0.14 eV (2% of an ionisation energy), and which states had it isn't recorded. The shift can also miss much of a degenerate level's lowering, which matters most in small radicals of heavy metals. Adiabatic values and thresholds are for 0 K, with the same unscaled zero-point energies. Vertical ones have none. An affinity is positive where the anion lies below the neutral."}, "checks_against_measurements": ["On 24 measured vertical ionisation energies of transition metals' compounds (d⁰ and d¹⁰ halides and oxides, metallocenes and two carbonyls), ωB97M-V is off by a mean of 0.22 eV (2.3%), which passes the limit of 5% that was set beforehand, as do its trends. It had no case like this one, so this counts as unchecked.", "On 23 measured adiabatic ionisation energies of transition metals' compounds (small oxides, carbonyls, Cp compounds and three monofluorides), ωB97M-V is off by a mean of 0.22 eV (2.9%), which passes the limit of 5% that was set beforehand, as do its trends. It had no case like this one, so this counts as unchecked.", "On 36 measured adiabatic electron affinities of transition metals' compounds (mostly oxides and carbonyls, with only two halides), ωB97M-V is off by a mean of 0.20 eV (9.8%), which passes the limit of 12% that was set beforehand, as do its trends. It had no case like this one, so this counts as unchecked.", "On 14 measured vertical detachment energies (two thirds of them of metal halides' closed-shell anions), ωB97M-V is off by a mean of 0.13 eV (2.7%), but that is too few to judge. It gave no value for 1 more. Its mean signed error is -2.0%, and its largest is 0.22 eV. Its differences between related molecules are 17% off, and 5 of the 5 that are clearly not zero have the right sign. The other methods' mean errors are PBE0-D3(BJ) 11.1% on 14, r²SCAN-D4 15.0% on 14, B2GP-PLYP-D3(BJ) 5.4% on 14, CCSD(T) 1.2% on 14.", "On 16 measured thresholds of dissociative ionisation (of halomethanes, three hydrides and three carbonyls), ωB97M-V is off by a mean of 0.25 eV (2.1%), which passes the limit of 3% that was set beforehand, as do its trends. It had no case like this one, so this counts as unchecked.", "Vertical affinities and the other thresholds have no check of their own."], "check_of_the_search": "120 of these molecules, of up to 25 atoms, were drawn at random and calculated again from other starts, with twice the search. Of 63 main-group ones, 59 kept their ionisation energies and adiabatic affinity within 0.05 eV (about 0.5% of an ionisation energy), and in 1 a value changed by over 0.2 eV or only one search found the ion. Of 57 with a transition metal, 54 kept their ionisation energies and adiabatic affinity within 0.05 eV (about 0.5% of an ionisation energy), and in none a value changed by over 0.2 eV or only one search found the ion.", "check_in_a_second_code": "Psi4 1.11 repeated ωB97M-V's single points for 56 small molecules drawn at random, from its own first guess and with no search for the electronic state. Of 99 adiabatic ionisation energies and affinities, 88 agree within 0.02 eV (about 0.2% of an ionisation energy, or 1% of an affinity), and 9 differ by over 0.1 eV. In 8 of those Psi4's total energies are the higher, as they would be if it stopped in a higher state. The median difference is 0.3 meV. ", "doubts": ["Some of these results are doubtful; see the notes after them."], "ionisation": {"vertical_ionisation_energy": {"eV": {"ωB97M-V": 8.93, "PBE0-D3(BJ)": 8.61, "r²SCAN-D4": 8.37, "B2GP-PLYP-D3(BJ)": 8.44, "CCSD(T)": 8.69}, "agreement": "They agree on its sign, and span 0.56 eV (6% of ωB97M-V's).", "of_which_eV": {"spin–orbit": 0.15}}, "adiabatic_ionisation_energy": {"eV": {"ωB97M-V": 8.89, "PBE0-D3(BJ)": 8.58, "r²SCAN-D4": 8.37, "B2GP-PLYP-D3(BJ)": 8.46, "CCSD(T)": 8.72}, "agreement": "They agree on its sign, and span 0.52 eV (6% of ωB97M-V's).", "of_which_eV": {"zero-point": 0.01, "spin–orbit": 0.18}}, "the_ion's_relaxation_from_the_neutral's_structure_in_ωB97M-V_eV": -0.08, "the_orbital_that_is_emptied_in_ωB97M-V": {"percent_on": {"Os 5d": 58, "Br 4p": 42}, "rms_radius_Å": 1.9, "without_that_electron_it_is_a": "doublet"}}, "attachment": {"vertical_electron_affinity": {"eV": {"ωB97M-V": 2.69, "PBE0-D3(BJ)": 2.5, "r²SCAN-D4": 2.35, "B2GP-PLYP-D3(BJ)": 2.33, "CCSD(T)": 2.53}, "agreement": "They agree on its sign, and span 0.36 eV (13% of ωB97M-V's).", "of_which_eV": {"spin–orbit": 0.0}}, "adiabatic_electron_affinity": {"eV": {"ωB97M-V": 3.8, "PBE0-D3(BJ)": 3.51, "r²SCAN-D4": 3.4, "B2GP-PLYP-D3(BJ)": 3.35, "CCSD(T)": 3.69}, "agreement": "They agree on its sign, and span 0.45 eV (12% of ωB97M-V's).", "of_which_eV": {"zero-point": 0.01, "spin–orbit": -0.25}}, "anion's_vertical_detachment_energy": {"eV": {"ωB97M-V": 4.44, "PBE0-D3(BJ)": 4.04, "r²SCAN-D4": 3.93, "B2GP-PLYP-D3(BJ)": 4.16, "CCSD(T)": 4.26}, "agreement": "They agree on its sign, and span 0.51 eV (11% of ωB97M-V's).", "of_which_eV": {"spin–orbit": -0.02}}, "the_ion's_relaxation_from_the_neutral's_structure_in_ωB97M-V_eV": -1.36, "the_extra_electron's_orbital_in_the_relaxed_anion_in_ωB97M-V": {"percent_on": {"Os 5d": 83, "Os 6s": 15}, "rms_radius_Å": 1.2, "without_that_electron_it_is_a": "quintet"}}, "breaking": {"a_threshold_is": "The least energy that an electron has to bring, for two parts at rest in their lowest forms. An ion can appear later than that, since no barrier or rate of breaking is calculated, and attachment happens only at the molecule's resonances, which aren't calculated either. A negative threshold means that the step gives out energy. To break a bond into neutrals or an ion pair, an electron usually has to excite the molecule first, which can take several eV more than the energy given. Only the breaks that are listed were calculated, and another, such as one within a ligand or the loss of H2 or HX, may need less.", "breaks": [{"parts": [{"species": "OsBr3", "name": "osmium tribromide", "spins": {"OsBr3": "quartet", "OsBr3⁺": "triplet", "OsBr3⁻": "quintet"}, "in_ωB97M-V_eV": {"adiabatic ionisation energy": 8.61, "adiabatic electron affinity": 3.24}}, {"species": "Br", "name": "bromine atom", "spins": {"Br": "doublet", "Br⁺": "triplet", "Br⁻": "singlet"}, "in_ωB97M-V_eV": {"adiabatic ionisation energy": 11.71, "adiabatic electron affinity": 3.23}}], "thresholds": [{"bond dissociation energy at 0 K": "OsBr4 → OsBr3 + Br", "eV": {"ωB97M-V": 2.37, "PBE0-D3(BJ)": 2.63, "r²SCAN-D4": 2.75, "B2GP-PLYP-D3(BJ)": 2.82, "CCSD(T)": 2.49}, "agreement": "They agree on its sign, and span 0.45 eV (19% of ωB97M-V's).", "of_which_eV": {"zero-point": -0.03, "spin–orbit": 0.05}}, {"dissociative ionisation": "e⁻ + OsBr4 → OsBr3⁺ + Br + 2 e⁻", "eV": {"ωB97M-V": 10.97, "PBE0-D3(BJ)": 11.01, "r²SCAN-D4": 10.95, "B2GP-PLYP-D3(BJ)": 11.03, "CCSD(T)": 10.93}, "agreement": "They agree on its sign, and span 0.10 eV (1% of ωB97M-V's).", "of_which_eV": {"zero-point": -0.01, "spin–orbit": 0.02}, "dissociation_energy_of_OsBr4⁺_into_these_in_ωB97M-V_eV": 2.09}, {"dissociative ionisation": "e⁻ + OsBr4 → OsBr3 + Br⁺ + 2 e⁻", "eV": {"ωB97M-V": 14.08, "PBE0-D3(BJ)": 14.38, "r²SCAN-D4": 14.56, "B2GP-PLYP-D3(BJ)": 14.49, "CCSD(T)": 14.16}, "agreement": "They agree on its sign, and span 0.48 eV (3% of ωB97M-V's).", "of_which_eV": {"zero-point": -0.03, "spin–orbit": 0.0}, "dissociation_energy_of_OsBr4⁺_into_these_in_ωB97M-V_eV": 5.19}, {"dissociative attachment": "e⁻ + OsBr4 → OsBr3⁻ + Br", "eV": {"ωB97M-V": -0.88, "PBE0-D3(BJ)": -0.36, "r²SCAN-D4": -0.07, "B2GP-PLYP-D3(BJ)": -0.16, "CCSD(T)": -0.69}, "agreement": "They agree on its sign, and span 0.81 eV (92% of ωB97M-V's).", "of_which_eV": {"zero-point": -0.04, "spin–orbit": 0.11}, "dissociation_energy_of_OsBr4⁻_into_these_in_ωB97M-V_eV": 2.93}, {"dissociative attachment": "e⁻ + OsBr4 → OsBr3 + Br⁻", "eV": {"ωB97M-V": -0.86, "PBE0-D3(BJ)": -0.63, "r²SCAN-D4": -0.58, "B2GP-PLYP-D3(BJ)": -0.42, "CCSD(T)": -0.77}, "agreement": "They agree on its sign, and span 0.44 eV (51% of ωB97M-V's).", "of_which_eV": {"zero-point": -0.03, "spin–orbit": 0.21}, "dissociation_energy_of_OsBr4⁻_into_these_in_ωB97M-V_eV": 2.94}, {"ion pair": "e⁻ + OsBr4 → OsBr3⁺ + Br⁻ + e⁻", "eV": {"ωB97M-V": 7.74, "PBE0-D3(BJ)": 7.75, "r²SCAN-D4": 7.62, "B2GP-PLYP-D3(BJ)": 7.79, "CCSD(T)": 7.67}, "agreement": "They agree on its sign, and span 0.17 eV (2% of ωB97M-V's).", "of_which_eV": {"zero-point": -0.01, "spin–orbit": 0.18}}]}], "notes": ["In ωB97M-V the lowest dissociative ionisation here is e⁻ + OsBr4 → OsBr3⁺ + Br + 2 e⁻, at 10.97 eV. It's the lowest in the other methods too.", "In ωB97M-V the lowest dissociative attachment here is e⁻ + OsBr4 → OsBr3⁻ + Br, at -0.88 eV. Another is lower in PBE0-D3(BJ), r²SCAN-D4, B2GP-PLYP-D3(BJ) and CCSD(T)."]}, "structures": [{"species": "OsBr4", "spin": "singlet", "spins_relaxed": ["singlet", "triplet", "quintet"], "electronic_energies_of_other_low_spins_over_this_one_eV": {"quintet": {"ωB97M-V": 0.05, "PBE0-D3(BJ)": -0.02, "r²SCAN-D4": -0.02, "B2GP-PLYP-D3(BJ)": 0.2}, "triplet": {"ωB97M-V": 0.27, "PBE0-D3(BJ)": 0.24, "r²SCAN-D4": 0.24, "B2GP-PLYP-D3(BJ)": 0.32}}, "starts_relaxed": {"by the learned potential": 54, "by DFT": 16}, "in_ωB97X-D3(BJ)": {"parts": [{"part": "Os", "count": 1, "Hirshfeld_charge_e": 0.25}, {"part": "Br", "count": 4, "distances_Å": {"Os–Br": 2.325}, "Hirshfeld_charge_e": -0.06}], "angles_degrees": {"Br–Os–Br": [109, 110]}, "zero_point_energy_eV": 0.091, "harmonic_wavenumbers_cm⁻¹": "52 53 58 59 59 268 306 306 306", "atoms_Å": "Os 0.000 0.000 0.000; Br -0.419 -0.084 2.285; Br -1.783 -0.951 -1.149; Br 0.259 2.214 -0.661; Br 1.942 -1.187 -0.475"}}, {"species": "OsBr4⁺", "spin": "doublet", "⟨S²⟩_in_ωB97M-V": 0.76, "spins_relaxed": ["doublet", "quartet"], "electronic_energies_of_other_low_spins_over_this_one_eV": {"quartet": {"ωB97M-V": 0.21, "PBE0-D3(BJ)": 0.16, "r²SCAN-D4": 0.15, "B2GP-PLYP-D3(BJ)": 0.26}}, "starts_relaxed": {"by the learned potential": 40, "by DFT": 16}, "in_ωB97X-D3(BJ)": {"parts": [{"part": "Os", "count": 1, "Hirshfeld_charge_e": 0.37, "Hirshfeld_spin": 0.57}, {"part": "Br", "count": 4, "distances_Å": {"Os–Br": 2.28}, "Hirshfeld_charge_e": 0.16, "Hirshfeld_spin": 0.11}], "angles_degrees": {"Br–Os–Br": [108, 110]}, "zero_point_energy_eV": 0.099, "harmonic_wavenumbers_cm⁻¹": "42 55 55 77 79 293 325 325 344", "atoms_Å": "Os 0.000 0.000 0.000; Br -0.464 -0.150 2.227; Br -1.635 -1.019 -1.220; Br 0.087 2.186 -0.643; Br 2.010 -1.014 -0.364"}}, {"species": "OsBr4⁻", "spin": "quartet", "⟨S²⟩_in_ωB97M-V": 3.77, "spins_relaxed": ["doublet", "quartet", "sextet"], "starts_relaxed": {"by the learned potential": 60, "by DFT": 25}, "in_ωB97X-D3(BJ)": {"parts": [{"part": "Os", "count": 1, "Hirshfeld_charge_e": 0.12, "Hirshfeld_spin": 2.39}, {"part": "Br", "count": 4, "distances_Å": {"Os–Br": 2.426}, "Hirshfeld_charge_e": -0.28, "Hirshfeld_spin": 0.15}], "angles_degrees": {"Br–Os–Br": [90, 180]}, "zero_point_energy_eV": 0.084, "harmonic_wavenumbers_cm⁻¹": "21 88 100 100 115 199 232 254 254", "atoms_Å": "Os 0.000 0.000 0.000; Br -1.657 0.751 1.605; Br -1.185 -2.104 -0.232; Br 1.182 2.107 0.232; Br 1.652 -0.757 -1.608"}}], "notes_on_the_results": {"doubts": ["CCSD(T) is unsure, since its triples move it by 0.60 eV for e⁻ + OsBr4 → OsBr3⁻ + Br.", "The methods disagree on the spin of OsBr4: the quintet is lower in PBE0-D3(BJ) and r²SCAN-D4, by up to 0.02 eV. The relaxed OsBr4 is taken as the singlet in every method.", "In the reference determinant of B2GP-PLYP-D3(BJ), OsBr4⁻ at the neutral's structure is a mixture of spins (⟨S²⟩ is 0.98, against 0.75 for a pure doublet), which makes B2GP-PLYP-D3(BJ) less sure."]}, "run_times": ["search over shapes, conformers and spins, with the learned potential OrbMol-v2, 2 runs (4 to 5 atoms): 19 to 25 s each on 4 vCPUs (AMD EPYC, Intel Xeon).", "ωB97X-D3(BJ) relaxations of a neutral species, with its vibrations, and its single points in four functionals and with spin–orbit coupling, and its ions at that structure, its Hartree–Fock orbitals and its dipole in small fields, in PySCF, 2 runs (4 to 5 atoms): 2,627 to 4,779 s each on 8 vCPUs (AMD EPYC).", "CCSD(T) in a quadruple-zeta basis, in PySCF, 12 runs (4 to 5 atoms): 709 to 5,183 s each on 16 vCPUs (AMD EPYC, Intel Xeon).", "search over the ions' shapes, conformers and spins, with the learned potential OrbMol-v2, 2 runs (4 to 5 atoms): 27 to 28 s each on 4 vCPUs (AMD EPYC).", "ωB97X-D3(BJ) relaxations of a cation, with its vibrations, and its single points in four functionals and with spin–orbit coupling, in PySCF, 2 runs (4 to 5 atoms): 1,951 to 3,699 s each on 8 vCPUs (AMD EPYC).", "ωB97X-D3(BJ) relaxations of an anion, with its vibrations, and its single points in four functionals and with spin–orbit coupling, in PySCF, 2 runs (4 to 5 atoms): 3,930 to 5,866 s each on 8 vCPUs (AMD EPYC).", "ωB97X-D3(BJ) relaxations of a neutral species, with its vibrations, and its single points in four functionals and with spin–orbit coupling, and its ions at that structure, its Hartree–Fock orbitals and its dipole in small fields, in PySCF (1 atoms): 18 s on 4 vCPUs (AMD EPYC).", "CCSD(T) in a quadruple-zeta basis, in PySCF, 3 runs (1 atoms): 13 to 16 s each on 4 vCPUs (AMD EPYC).", "ωB97X-D3(BJ) relaxations of a cation, with its vibrations, and its single points in four functionals and with spin–orbit coupling, in PySCF (1 atoms): 17 s on 4 vCPUs (AMD EPYC).", "ωB97X-D3(BJ) relaxations of an anion, with its vibrations, and its single points in four functionals and with spin–orbit coupling, in PySCF (1 atoms): 22 s on 4 vCPUs (AMD EPYC).", "a repeat of a neutral's Hartree–Fock orbitals, in PySCF (5 atoms): 14 s on 16 vCPUs (AMD EPYC)."]}